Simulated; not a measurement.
{"material": "amorphous SiO₂/largely crystalline HfO₂ with an oxide layer of 50% Po and 50% Zr", "family": "dipole layers between amorphous silica and largely crystalline hafnia", "design": {"dopant": "Zr", "codopant": "Po", "share": 50}, "added_cations_1e14_per_cm2": {"Po": 3.63, "Zr": 3.63}, "method": "Learned potentials made this structure. NEP89 quenched the two films, and PET-MAD relaxed them, and then, with every mass set to 25 u, melted the middle of the stack at 5000 K, held it at 3200 K for 4.5 ps, cooled it to 1400 K in 9 ps and then to 100 K, and relaxed it. r²SCAN at 500 eV (PAW, Γ point, dipole correction) then relaxed it for up to 12 steps, towards 0.12 eV/Å. Atoms tagged 0 stayed where the potentials put them, and those tagged 2 moved as one body. The undoped stacks' and crystalline oxides' values were calculated beforehand in the DFT code, with the same PAW files. A threshold shift is the vacuum step of a blank, which is the same stack with a layer of HfO₂, less this stack's.", "check_against_measurements": "This method missed its check: for six elements, differences between mean shifts were 0.32 V off, where 0.25 was allowed and predicting no change gives 0.44. That supports a large change's direction, and not its size. The other quantities are unchecked. No measured shift was compared for Po. No measured shift was compared for Zr.", "limits": "There is no silicon channel, gate metal or fixed charge, and the layer was put at the interface by hand. The potentials have no explicit long-range electrostatics. PET-MAD's energies favour large dipoles more than r²SCAN's do, so it probably exaggerates differences between layers. The slab's free faces can set its gap. The melt's height is fixed by an assumed volume for each oxide, which the added thickness mostly repeats.", "note": "This is one small glass. Its step scatters from glass to glass by 0.6 to 1.2 V, depending on the layer, so only the mean of many is a prediction. A state's shares are as the DFT code divides it among the atoms, and another division would give other shares.", "zero_of_the_shifts": "The blank only adds HfO₂ to HfO₂, which should shift nothing, yet its vacuum step lies 0.26 ± 0.05 V from that of the stack with no layer, for an unknown cause. So the zero of these shifts is unsure by about that much, and those from the blank were mostly more negative than the measured ones.", "threshold_shift_of_all_cells_V": {"mean": -0.656, "standard_error": 0.065, "cells": 125, "mean_from_the_stack_with_no_layer": -0.385}, "r2SCAN": {"vacuum_step_hafnia_less_silica_eV": -1.697, "slab_gap_eV": 2.725, "highest_filled_state_shares": {"Si": 0.02, "O": 0.81, "Hf": 0.04, "Zr": 0.0, "Po": 0.12}, "lowest_empty_state_shares": {"Si": 0.0, "O": 0.47, "Hf": 0.07, "Zr": 0.01, "Po": 0.45}, "threshold_shift_V": 0.169, "largest_force_left_eV_per_angstrom": 0.109, "dopants": {"Po": {"effective_coordination_number": 4.05, "oxygen_bond_angstrom": 2.112, "share_of_its_oxygens_on_Si": 0.28, "share_of_its_oxygens_on_Hf": 0.67}, "Zr": {"effective_coordination_number": 6.11, "oxygen_bond_angstrom": 2.141, "share_of_its_oxygens_on_Si": 0.3, "share_of_its_oxygens_on_Hf": 0.6}}, "Si_O_Si_bridges": 41, "oxygens_on_one_Si": 14, "O_O_bonds": 0}, "structure_from_the_learned_potentials": {"cell_angstrom": [10.5, 10.5, 29.0], "elements": "Si O O O O O O O O O Si O Si O O Si Si Si O O O O Si O O O O O Si O O Si O O O Si Si O O O O O O O O Si O Si O O Si Si Si O Si Si Si Si O O Si O O Si O O O Si O O Si O O O Hf Hf Hf O O Hf Hf O O O O Hf O O O Hf O O Hf O O O Hf O O Hf Hf Hf O Hf O O O O Hf O Hf O O O Hf Hf O O O O Hf O Hf O Hf O O O O Hf O O O O O O O Hf O O O O Hf Hf O O O O O O O O O O O Zr Zr Po Po Zr Po O O Zr O O O Po", "tags": "101111111000101100001001001001001111110001001000101111111000110011000111211211111111222211121212121221211221222221112122212122121222112111211222111111111111111111111111", "positions_angstrom": [[10.174, 2.545, 19.188], [1.604, 3.578, 8.41], [8.093, 9.86, 9.847], [2.406, 2.82, 10.767], [7.924, 2.616, 11.341], [7.457, 7.788, 11.45], [6.855, 9.982, 12.475], [7.908, 0.263, 17.847], [5.63, 9.248, 10.275], [5.848, 6.997, 8.773], [1.526, 3.075, 6.877], [8.261, 9.441, 5.146], [9.359, 2.273, 10.719], [1.726, 1.472, 6.812], [9.951, 6.95, 11.657], [0.567, 8.087, 11.511], [8.939, 3.014, 5.792], [4.393, 4.19, 6.819], [9.164, 0.213, 7.269], [5.529, 4.785, 5.761], [4.069, 0.823, 10.315], [5.599, 0.946, 5.974], [9.341, 0.075, 5.651], [0.254, 9.311, 12.518], [7.541, 5.536, 7.33], [2.897, 3.779, 6.213], [6.511, 2.097, 16.425], [0.413, 10.182, 5.389], [8.28, 0.438, 8.589], [2.001, 7.468, 11.908], [4.138, 5.215, 8.052], [7.196, 8.347, 5.778], [4.029, 6.425, 10.434], [8.168, 5.211, 11.739], [1.533, 0.577, 9.66], [0.594, 0.385, 12.675], [1.616, 9.507, 9.218], [7.811, 10.404, 15.35], [1.435, 9.415, 7.629], [3.192, 10.084, 5.741], [8.231, 4.339, 5.089], [10.109, 1.295, 11.778], [5.116, 2.912, 7.515], [6.744, 0.899, 8.304], [8.495, 6.65, 9.424], [7.1, 5.345, 5.771], [7.702, 2.66, 6.816], [7.386, 6.855, 8.274], [3.064, 8.98, 9.716], [7.171, 6.848, 5.09], [1.376, 3.815, 9.995], [4.98, 5.749, 9.33], [2.569, 1.227, 10.747], [9.164, 1.614, 9.271], [4.391, 9.905, 9.561], [8.489, 6.621, 11.046], [7.057, 9.305, 11.022], [1.708, 10.411, 6.373], [7.702, 8.119, 7.307], [9.097, 1.572, 5.0], [7.814, 1.125, 16.418], [3.429, 5.49, 12.774], [4.488, 10.1, 7.97], [6.295, 1.896, 7.113], [0.52, 8.616, 9.974], [2.146, 0.65, 12.206], [5.653, 8.899, 5.796], [4.717, 10.113, 6.361], [10.487, 3.394, 6.303], [1.743, 5.266, 10.574], [2.815, 6.141, 11.441], [5.954, 4.606, 9.885], [4.619, 6.037, 24.0], [3.922, 4.529, 18.018], [7.661, 5.859, 15.336], [6.058, 9.54, 22.473], [5.048, 2.812, 18.46], [3.952, 3.918, 14.931], [2.258, 10.25, 16.674], [7.177, 0.732, 19.748], [2.342, 7.901, 19.851], [9.184, 1.917, 16.246], [6.15, 2.489, 13.474], [6.472, 7.454, 18.168], [2.177, 6.039, 23.948], [0.808, 2.54, 22.468], [9.87, 9.539, 23.999], [4.943, 0.79, 22.182], [6.346, 5.899, 20.405], [5.076, 2.242, 15.01], [3.557, 9.549, 19.924], [10.192, 7.79, 22.185], [4.544, 5.966, 14.385], [4.944, 7.788, 22.186], [10.277, 9.333, 16.385], [10.193, 4.29, 22.184], [4.749, 6.488, 17.745], [2.177, 2.54, 23.941], [3.338, 6.204, 16.148], [8.724, 4.288, 23.576], [6.061, 2.539, 22.478], [2.534, 4.582, 19.772], [9.87, 6.039, 23.999], [10.168, 5.988, 18.483], [0.877, 2.766, 20.316], [4.943, 4.288, 22.185], [2.219, 0.787, 21.986], [6.533, 4.16, 18.307], [0.809, 6.04, 22.473], [2.178, 9.543, 23.946], [3.471, 4.287, 23.574], [7.428, 2.542, 23.955], [7.471, 4.285, 21.992], [8.972, 6.446, 16.901], [7.646, 4.288, 19.878], [2.588, 4.237, 16.411], [7.471, 0.795, 21.993], [5.861, 5.795, 16.171], [7.47, 7.789, 21.992], [4.618, 9.538, 23.997], [3.471, 0.788, 23.571], [6.576, 9.455, 20.378], [6.058, 6.038, 22.475], [6.304, 2.534, 20.301], [3.472, 7.788, 23.575], [7.428, 9.543, 23.946], [3.853, 2.095, 16.905], [2.221, 4.291, 21.987], [8.886, 8.367, 18.76], [8.723, 7.789, 23.575], [9.872, 2.538, 23.997], [10.192, 0.789, 22.181], [8.816, 6.018, 19.941], [1.016, 9.589, 20.343], [4.619, 2.537, 24.0], [5.398, 0.766, 18.601], [1.208, 2.818, 15.716], [7.446, 7.606, 19.897], [7.428, 6.04, 23.948], [3.581, 8.29, 17.608], [3.621, 6.366, 19.632], [2.221, 7.789, 21.991], [0.808, 9.539, 22.472], [8.724, 0.789, 23.576], [0.468, 0.812, 14.203], [10.353, 3.538, 10.471], [8.828, 1.964, 19.872], [5.991, 9.216, 16.54], [0.47, 1.536, 18.196], [1.109, 7.554, 18.165], [4.733, 0.259, 14.976], [3.564, 2.811, 19.868], [8.952, 4.393, 14.794], [1.221, 5.309, 15.132], [1.377, 4.714, 18.101], [6.236, 9.332, 14.302], [4.458, 10.276, 17.05], [6.51, 3.981, 11.918], [0.25, 3.869, 14.169], [8.106, 8.681, 16.929], [1.703, 8.263, 16.346], [7.674, 7.807, 14.998], [4.871, 7.904, 14.138], [0.38, 0.87, 16.203], [9.515, 3.983, 18.719], [6.386, 5.398, 13.753], [1.075, 6.11, 20.313], [2.32, 0.686, 19.827]]}, "structure_after_r2SCAN": {"cell_angstrom": [10.5, 10.5, 29.0], "elements": "Si O O O O O O O O O Si O Si O O Si Si Si O O O O Si O O O O O Si O O Si O O O Si Si O O O O O O O O Si O Si O O Si Si Si O Si Si Si Si O O Si O O Si O O O Si O O Si O O O Hf Hf Hf O O Hf Hf O O O O Hf O O O Hf O O Hf O O O Hf O O Hf Hf Hf O Hf O O O O Hf O Hf O O O Hf Hf O O O O Hf O Hf O Hf O O O O Hf O O O O O O O Hf O O O O Hf Hf O O O O O O O O O O O Zr Zr Po Po Zr Po O O Zr O O O Po", "tags": "101111111000101100001001001001001111110001001000101111111000110011000111211211111111222211121212121221211221222221112122212122121222112111211222111111111111111111111111", "positions_angstrom": [[9.91, 3.101, 19.025], [1.604, 3.578, 8.41], [8.079, 9.879, 9.856], [2.45, 2.902, 10.765], [7.96, 2.674, 11.432], [7.452, 7.866, 11.486], [6.734, 10.104, 12.432], [7.797, 0.651, 17.75], [5.608, 9.23, 10.252], [5.848, 6.997, 8.773], [1.526, 3.075, 6.877], [8.261, 9.441, 5.146], [9.347, 2.283, 10.728], [1.726, 1.472, 6.812], [9.952, 7.077, 11.687], [0.566, 8.213, 11.539], [8.939, 3.014, 5.792], [4.393, 4.19, 6.819], [9.164, 0.213, 7.269], [5.529, 4.785, 5.761], [4.11, 0.877, 10.292], [5.599, 0.946, 5.974], [9.341, 0.075, 5.651], [0.323, 9.378, 12.638], [7.541, 5.536, 7.33], [2.897, 3.779, 6.213], [6.297, 2.408, 16.271], [0.413, 10.182, 5.389], [8.28, 0.438, 8.589], [1.995, 7.548, 11.843], [4.138, 5.215, 8.052], [7.196, 8.347, 5.778], [3.968, 6.509, 10.364], [8.221, 5.311, 11.784], [1.574, 0.692, 9.595], [0.642, 0.468, 12.668], [1.603, 9.603, 9.214], [7.614, 10.71, 15.231], [1.435, 9.415, 7.629], [3.192, 10.084, 5.741], [8.231, 4.339, 5.089], [10.102, 1.27, 11.745], [5.116, 2.912, 7.515], [6.744, 0.899, 8.304], [8.478, 6.683, 9.448], [7.1, 5.345, 5.771], [7.702, 2.66, 6.816], [7.386, 6.855, 8.274], [3.03, 9.059, 9.742], [7.171, 6.848, 5.09], [1.372, 3.84, 9.982], [4.944, 5.78, 9.326], [2.611, 1.305, 10.705], [9.12, 1.646, 9.275], [4.385, 9.936, 9.559], [8.499, 6.717, 11.071], [7.015, 9.363, 11.023], [1.708, 10.411, 6.373], [7.702, 8.119, 7.307], [9.097, 1.572, 5.0], [7.605, 1.442, 16.282], [3.341, 5.522, 12.679], [4.488, 10.1, 7.97], [6.295, 1.896, 7.113], [0.471, 8.806, 10.03], [2.174, 0.7, 12.146], [5.653, 8.899, 5.796], [4.717, 10.113, 6.361], [10.487, 3.394, 6.303], [1.674, 5.331, 10.502], [2.752, 6.204, 11.354], [5.844, 4.628, 9.99], [4.393, 6.485, 23.862], [3.611, 4.867, 17.882], [7.434, 6.187, 15.228], [5.832, 9.988, 22.336], [4.787, 3.179, 18.384], [3.713, 4.194, 14.998], [1.996, 10.596, 16.73], [7.004, 1.162, 19.625], [2.124, 8.357, 19.69], [8.966, 2.244, 16.016], [5.72, 2.597, 13.341], [6.272, 7.778, 18.032], [1.952, 6.487, 23.811], [0.582, 2.987, 22.33], [9.644, 9.986, 23.862], [4.717, 1.238, 22.044], [6.082, 6.328, 20.274], [4.759, 2.464, 14.962], [3.262, 10.117, 19.353], [9.966, 8.237, 22.048], [4.377, 6.2, 14.256], [4.718, 8.236, 22.049], [10.045, 9.705, 16.258], [9.968, 4.738, 22.046], [4.546, 6.802, 17.613], [1.952, 2.987, 23.804], [3.091, 6.574, 15.97], [8.498, 4.735, 23.439], [5.835, 2.986, 22.341], [2.245, 5.009, 19.621], [9.644, 6.486, 23.862], [9.865, 6.555, 18.405], [0.61, 3.327, 20.15], [4.718, 4.735, 22.048], [1.993, 1.234, 21.849], [6.237, 4.578, 18.183], [0.583, 6.488, 22.336], [1.952, 9.99, 23.809], [3.246, 4.734, 23.437], [7.203, 2.989, 23.818], [7.246, 4.732, 21.855], [8.763, 6.849, 16.72], [7.401, 4.675, 19.733], [2.224, 4.748, 16.255], [7.245, 1.242, 21.855], [5.629, 6.112, 16.04], [7.244, 8.236, 21.854], [4.393, 9.986, 23.86], [3.246, 1.235, 23.434], [6.408, 9.873, 20.227], [5.832, 6.485, 22.338], [6.049, 2.975, 20.194], [3.247, 8.235, 23.438], [7.202, 9.99, 23.809], [3.649, 2.223, 16.949], [1.996, 4.738, 21.85], [8.771, 8.573, 18.626], [8.497, 8.236, 23.438], [9.646, 2.985, 23.859], [9.966, 1.236, 22.044], [8.558, 6.395, 19.9], [0.814, 9.994, 20.222], [4.393, 2.984, 23.863], [5.31, 1.186, 18.551], [0.921, 3.242, 15.558], [7.212, 7.988, 19.766], [7.203, 6.488, 23.811], [3.434, 8.573, 17.383], [3.372, 6.781, 19.489], [1.995, 8.236, 21.854], [0.582, 9.987, 22.334], [8.498, 1.236, 23.439], [0.553, 0.997, 14.168], [10.369, 3.532, 10.498], [8.555, 2.574, 19.754], [5.842, 9.621, 16.508], [0.184, 2.008, 18.093], [0.936, 7.992, 18.016], [4.409, 0.484, 14.971], [3.248, 3.162, 19.744], [8.715, 4.708, 14.694], [0.938, 5.741, 14.875], [1.096, 5.211, 17.965], [5.949, 9.647, 14.25], [4.246, 10.572, 17.134], [6.535, 4.076, 11.926], [-0.024, 4.248, 14.008], [7.943, 9.022, 16.756], [1.512, 8.68, 16.207], [7.406, 8.136, 14.902], [4.671, 8.146, 14.023], [0.17, 1.228, 16.098], [9.237, 4.495, 18.489], [6.214, 5.623, 13.635], [0.84, 6.59, 20.172], [1.963, 1.198, 19.626]]}, "run_times": ["melt and quench of 2 cells with the learned potential PET-MAD, 64 runs (168 atoms): 2,238 to 5,325 s each on 4 vCPUs (AMD EPYC, Intel Xeon).", "r²SCAN relaxation, 127 runs (168 atoms): 553 to 5,381 s each on 16 vCPUs (AMD EPYC, Intel Xeon).", "HSE06 single point, 4 runs (168 atoms): 785 to 1,457 s each on 16 vCPUs (AMD EPYC, Intel Xeon)."]}